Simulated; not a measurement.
{"formula": "Ag2CdSiS4", "space_group": "I-42m", "property": "spin–orbit splittings at the band edges", "method": {"name": "r²SCAN with spin–orbit coupling", "program": "dft", "known_error": "In our tests on 11 semiconductors with no atom heavier than tellurium, r²SCAN's split-off energies were typically 5% under the measured ones (in Carrier and Wei, arXiv:cond-mat/0403409), while its gaps are usually too narrow, and its spin splittings have had only one test against measurement (Sakano et al., arXiv:1205.3005)."}, "notes": ["The bands, and so the gap, were made self-consistent with spin–orbit coupling, with no atom moved.", "Coordinates of k are in the reciprocal axes of the conventional cell.", "The remaining notes are on the crystal's structure and ground state.", "r²SCAN puts Cu's and Ag's filled d levels too high, so such a compound's gap is typically 0.6 to 1.1 eV too narrow, and can close."], "caution": "The crystal's structure or ground state is in some doubt; see the notes after the results.", "values": {"r²SCAN_gap_without_the_coupling_eV": 1.41, "r²SCAN_gap_with_the_coupling_eV": 1.4, "valence_top_at": "near k = (0.49, 0.49, 0.02)", "conduction_bottom_at": "Γ", "valence_spin_splitting_meV": 4, "valence_spin_splitting_coefficient_α_eV_Å": 0.17, "conduction_spin_splitting_meV": 0, "conduction_spin_splitting_coefficient_α_eV_Å": "under 0.05"}, "measured": ["Measured on Ag2CdSiS4 (Pmn21): band gap 2.56 eV (powder, diffuse reflectance)."], "structure": {"cell": {"a": 5.548, "c": 11.576}, "sites": [["Ag", "4d", 0, 0.5, 0.25], ["Cd", "2a", 0, 0, 0], ["Si", "2b", 0, 0, 0.5], ["S", "8i", 0.2173, 0.2173, 0.3884]], "relaxed_in": "r²SCAN", "starting_structure": "a calculated one, made by putting other elements into a structure from the Materials Project or the Crystallography Open Database and relaxing it with the learned potential PET-OMat"}, "ground_state": {"method": "r²SCAN", "program": "dft", "energy_above_hull_meV_per_atom": 14, "magnetic_order": "none"}, "notes_on_the_results": {"notes": ["Without the coupling, neither edge is a threefold level that lies clear of the other bands, so no split-off energy is given.", "Spins at the valence edge: the band's two branches lie 4.3 meV apart. The edge lies 0.016 Å⁻¹ from the zone-boundary point k = (0.5, 0.5, 0), where time reversal makes them meet, and under 1 meV higher than the band there. Near that point they part by 2αk, with a linear coefficient α of 0.17 eV Å along [1 1 0], 0.06 along [1 −1 0], and next to nothing at right angles to both. The spins mix Rashba's pattern with Dresselhaus's. Their component along any one axis makes up at most 89% of their squared length, with each direction of k weighted by its splitting squared. By the same measure, Rashba's pattern makes up 19%. The points that are equivalent to it, or nearly, have other axes, and over them all the share is 50%.", "Spins at the conduction edge: the band's two branches lie within 1 meV of each other. Near Γ they have no splitting that is linear in k, or one with a coefficient under 0.05 eV Å.", "The remaining notes are on the crystal's structure and ground state.", "The crystal lies 14 meV per atom above another structure of this formula, one built by analogy with a form of Li₂CdSiS₄, in space group Pmn2_1."]}, "run_times": {"this_property": ["r²SCAN+SOC single point with band energies (8 atoms, 75 k-points, with a search for the band edges over many further k-points): 18 s on 16 vCPUs (AMD EPYC)."]}}